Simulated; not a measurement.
{"formula": "Sr2Pt6SiB", "space_group": "R-3m", "property": "relaxed structure and formation energy", "method": {"name": "r²SCAN", "program": "our DFT code", "known_error": "On alloys and other crystals with few anions or none in our tests, it missed measured formation enthalpies by 0.05 eV per atom and volumes by 1.5% on average. Its competing phases and elements may have used any of our builds. Put on one zero, their energies agreed within 0.13 meV per atom in nine of ten, but about one magnetic run in fifty ended in another state."}, "notes": ["A learned potential took the relaxation's first steps, and DFT finished it. No distortion of lower symmetry was looked for, except any that an order of spins or orbitals brings, so the crystal may be unstable against one.", "The values with spin–orbit coupling rest on a further run, with no atom moved. All the others leave it out. In our tests on six compounds, our DFT code and VASP differed by 0.01 eV per atom on average in the coupling's effect on the formation energy.", "The hull is built from a list of measured and predicted phases of these elements, in the same method. Most of those were relaxed by a learned potential and then loosely by DFT, which in a few left the potential's cell as it was.", "In our tests the cohesive energies of 22 transition metals missed by 0.4 eV per atom on average, and a compound carries its elements' errors in proportion.", "The states at the Fermi level are averaged over about 0.1 eV.", "Our list of phases has no other structure of this formula, so none was compared."], "values": {"formation_energy_eV_per_atom": -0.838, "energy_above_hull_meV_per_atom": 28, "cohesive_energy_eV_per_atom": 5.69, "band_gap_eV": 0.0, "states_at_fermi_level_per_eV_per_atom": 0.21, "unenhanced_sommerfeld_coefficient_mJ_per_K2_per_mol_of_atoms": 0.5, "density_g_per_cm3": 12.73, "volume_Å3_per_atom": 18.06, "magnetic_order": "none", "formation_energy_with_spin_orbit_eV_per_atom": -0.795, "band_gap_with_spin_orbit_eV": 0.0, "states_at_fermi_level_with_spin_orbit_per_eV_per_atom": 0.23, "dimensions_of_bonding": 3, "is_polar": false, "nearest_neighbours_Å": {"Pt–B": 2.13, "Pt–Si": 2.47, "Sr–Pt": 3.12}, "neighbours": {"Sr": "12 Pt (6 at 3.12, 3 at 3.33 and 3 at 3.59 Å), 3 Si at 3.51 Å and 3 Sr at 3.82 Å", "Pt": "1 B at 2.13 Å, 1 Si at 2.47 Å, 6 Pt (2 at 2.72, 2 at 2.85 and 2 at 3.17 Å) and 4 Sr (2 at 3.12, 1 at 3.33 and 1 at 3.59 Å)", "Si": "6 Pt at 2.47 Å and 6 Sr at 3.51 Å [icosahedron]", "B": "6 Pt at 2.13 Å [BPt₆ octahedron, angles 84 to 96°]"}, "lowest_mixture_of_other_formulas": [{"formula": "Sr3Pt7B2", "space_group": "R-3m", "share_of_atoms": 0.6, "formation_energy_eV_per_atom": -0.859, "structure_is_from": "OQMD"}, {"formula": "Pt2Si", "space_group": "I4/mmm", "share_of_atoms": 0.2, "formation_energy_eV_per_atom": -0.769, "structure_is_from": "the Materials Project"}, {"formula": "Sr3Pt7Si2", "space_group": "R-3m", "share_of_atoms": 0.2, "formation_energy_eV_per_atom": -0.987, "structure_is_by_analogy": true}], "energy_above_that_mixture_meV_per_atom": 28}, "structure": {"cell": {"a": 5.888, "c": 18.041}, "sites": [["Sr", "6c", 0, 0, 0.2849], ["Pt", "18h", 0.1538, 0.8462, 0.106], ["Si", "3a", 0, 0, 0], ["B", "3b", 0, 0, 0.5]], "relaxed_in": "r²SCAN", "before_relaxation": {"source": "a calculated one from the Alexandria database", "space_group": "R-3m", "cell": {"a": 5.926, "c": 18.238}, "sites": [["Sr", "6c", 0, 0, 0.2848], ["Pt", "18h", 0.1545, 0.8455, 0.1056], ["Si", "3a", 0, 0, 0], ["B", "3b", 0, 0, 0.5]]}}, "notes_on_the_results": {"notes": ["The formation energy is relative to fcc Sr (ferromagnetic in r²SCAN, unlike the real metal; the moments lower that metal by about 8 meV per Sr atom), fcc Pt, diamond Si and α-rhombohedral B.", "No lower state came from starting with parallel spins."]}, "run_times": {"relaxation_and_ground_state": ["The learned potential PET-MAD, first guess at the structure, which DFT may not use (10 atoms): 11 s on 4 vCPUs (AMD EPYC).", "Our DFT code, r²SCAN single point, 5 runs (10 atoms): from 9 s (200 k-points, light settings) to 19 s (675 k-points) on 4 vCPUs (AMD EPYC), summing to 71 s.", "Our DFT code, r²SCAN relaxation (10 atoms, 200 k-points, 5 steps): 11 s on 16 vCPUs (AMD EPYC).", "Our DFT code, r²SCAN single point with band energies (10 atoms, 245 k-points, bands at 162 k-points): 10 s on 16 vCPUs (AMD EPYC).", "Our DFT code, r²SCAN single point with density of states (10 atoms, 100 k-points, 800-point k-mesh for the density of states): 20 s on 4 vCPUs (AMD EPYC).", "Our DFT code, r²SCAN+SOC single point with density of states (10 atoms, 100 k-points, 800-point k-mesh for the density of states): 20 s on 16 vCPUs (AMD EPYC).", "Together these used 18 vCPU-minutes."]}}